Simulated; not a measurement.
{"formula": "K2PmErTe4", "space_group": "P2/m", "property": "refractive index and optical absorption", "method": {"name": "r²SCAN+rVV10 by independent particles, moved to HSE06's gap, without excitons, local fields, phonons or spin–orbit coupling", "program": "our DFT code", "known_error": "We have no test with 4f electrons held in the core, and in our tests on 54 other crystals with direct gaps over 1.2 eV, it missed the refractive index measured below the gap by 3% on average."}, "notes": ["If p, d or f levels of Te form a band edge, spin–orbit coupling mixes them, which can brighten a weak or forbidden transition, though not one that parity forbids, and can shrink the spread between polarisations. The 4f electrons of Pm and Er are held in the core, so every transition from or to them is missing, and the real crystal can absorb light below these onsets.", "The onsets share the error of HSE06's gap. In our tests on six semiconductors with 4f electrons in the core, HSE06's gap was narrower than the measured one, mostly an edge of absorption, by 0.35 eV on average and by up to 0.6.", "The remaining notes are on the crystal's structure and ground state.", "Pm and Er are calculated as trivalent, with their 4f electrons held in the core, so those moments and levels are left out. Their PAW files are pslibrary's, regenerated with an added f projector that was set by agreement with VASP.", "The gap in r²SCAN+rVV10 is typically 20 to 30% too narrow, by our tests.", "With spin–orbit coupling a gap in r²SCAN+rVV10 is usually too narrow, so it needn't be nearer the real one than the gap without.", "The ground state's values with spin–orbit coupling are our DFT code's without it, plus the changes that VASP finds in r²SCAN, since our DFT code can't add it with our PAW files that hold 4f electrons in the core."], "caution": "Some of these results are doubtful; see the notes after them.", "values": {"refractive_index_at_long_wavelengths": 2.51, "electronic_permittivity": 6.3, "refractive_index_at_589_nm": 2.83, "refractive_index_at_589_nm_by_polarisation": {"perpendicular to the ab plane": 2.6, "along a": 2.94, "along b": 2.94}, "birefringence_at_long_wavelengths": 0.183, "birefringence_at_589_nm": 0.342, "abbe_number": null, "onset_of_direct_absorption_at_1_per_μm_eV": 2.7, "onset_above_band_gap_eV": 0.83, "onset_of_direct_absorption_at_10_per_μm_eV": 2.85, "direct_absorption_at_589_nm_per_μm": 0.13, "efficiency_of_an_ideal_solar_cell_0.5_μm_thick_by_direct_absorption_percent": 9.3}, "structure": {"cell": {"a": 7.777, "b": 4.487, "c": 8.509, "beta": 107.72}, "sites": [["K", "1a", 0, 0, 0], ["K", "1e", 0.5, 0.5, 0], ["Pm", "1f", 0, 0.5, 0.5], ["Er", "1g", 0.5, 0, 0.5], ["Te", "2m", 0.2457, 0, 0.7151], ["Te", "2n", 0.2701, 0.5, 0.2888]], "relaxed_in": "r²SCAN+rVV10", "starting_structure": "a calculated one from the Alexandria database"}, "ground_state": {"method": "r²SCAN+rVV10", "program": "our DFT code", "energy_above_hull_meV_per_atom": 3, "magnetic_order_without_4f_moments": "none"}, "notes_on_the_results": {"notes": ["Every transition is moved up by 0.36 eV, which makes the least direct gap 1.87 eV, as in HSE06. That is also its band gap, to within 0.02 eV.", "The transition across r²SCAN+rVV10's least direct gap, at Γ, is weak: its Kane energy 2|p|²/m is 0.07 eV, as a mean over polarisations. That is summed over the 2 transitions within about 0.03 eV of the lowest. The first transition at that point whose mean Kane energy is 1 eV or more lies 0.94 eV higher.", "Direct absorption that is under 1 per μm, but can still matter in a thick piece, begins at the least direct gap of 1.87 eV.", "Some polarisation reaches 1 per μm at 2.56 eV, and at 2.82 eV all of them do, a spread of 0.26 eV. The first polarisation lies along b and the last nearly perpendicular to the ab plane, 90° apart.", "Up to 9 eV, the mean ε₂, smoothed by 0.1 eV, has peaks of 12 at 3.1 eV, 9.4 at 5.3 eV and 8.7 at 6.4 eV.", "Light of 589 nm lies above the direct gap, so the index there is the real part of a complex one, which we haven't tested and which can change fast with the wavelength. The mean index rises by 0.4132 from 656 to 486 nm, for an Abbe number of 4.4, which doesn't count, since the crystal absorbs at or near those wavelengths.", "Sunlight (AM1.5G) offers 17.9 mA/cm² above the band gap of 1.86 eV, of which a film 500 nm thick on a mirror, with no reflection at its front, absorbs 6.6. With only the radiative loss of a perfect absorber with that gap, a film's efficiency would be 9.3%.", "Spin–orbit coupling, which is left out, narrows the least direct gap by an estimated 0.30 eV, and may move the onsets by as much. The absorption at 589 nm could then be much stronger. A solar cell's efficiency could be far from this one.", "The remaining notes are on the crystal's structure and ground state.", "The ground state's band edges weren't searched for again with spin–orbit coupling, so its gap with that may be too wide."]}, "run_times": {"this_property": ["Our DFT code, HSE06 single point with band energies (8 atoms, 45 k-points, bands at 4 k-points): 2.9 min on 16 vCPUs (Intel Xeon).", "Our DFT code, r²SCAN+rVV10 single point with independent-particle optics (8 atoms, 60 k-points, 30-point k-mesh for the optics, 111 bands, k·p interpolation between the k-points): 1.9 min on 4 vCPUs (Intel Xeon).", "Our DFT code, r²SCAN+rVV10 single point with independent-particle optics (8 atoms, 60 k-points, 1 k-point for the optics, 27 empty bands): 34 s on 4 vCPUs (Intel Xeon).", "Together these used 56 vCPU-minutes."]}}